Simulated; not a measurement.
{"formula": "CrSb(PO4)2", "space_group": "P2_1/m", "property": "surface energy and band edges", "of": {"face": "(0 1 0)", "termination": "2 O, with CrSbP2O4 at 1.21 Å beneath it as cut"}, "method": {"name": "r²SCAN+U (U = 1 eV on Cr) on a slab, with HSE06 for the band edges that are marked so", "program": "dft", "known_error": "Magnets with a gap are untested, and on ten faces of other crystals ionisation energies were on average 0.8 eV too low in r²SCAN and 0.4 eV off in HSE06, and up to 1.7 and 1.1 too low. No slab in those tests had a U."}, "notes": ["The slab was started in the crystal's magnetic order, and no other was tried at the face.", "The band edges are the crystal's own, and leave out the face's states in the gap.", "The moments are sizes, for each element's outermost atoms, however deep those lie. Each is within a sphere whose radius is about 0.4 of its atom's shortest bond, so a change in that bond at the face changes the value by that alone.", "The cut breaks 3.8 Cr–O (2.00 Å) and 3.8 Sb–O (2.17 Å) bonds per nm², for the two new faces together.", "With a U, the d or f electrons at a face may have several states, and no other was sought.", "The slab is bare and stoichiometric. A learned potential (PET-OMat) chose its cut and starting positions, from which r²SCAN+U relaxed it, with its middle held. A reconstruction may have been missed.", "The values leave out spin–orbit coupling.", "The remaining notes are on the crystal's structure and ground state.", "In our tests on oxides, the gap in r²SCAN with a U missed measured ones by 0.5 eV on average, and was about as often too wide as too narrow.", "r²SCAN+U can choose the wrong magnetic order, or give one to a crystal that really has none."], "values": {"surface_energy_J_per_m2": 0.52, "ionisation_energy_eV": 7.6, "electron_affinity_eV": 4.71, "ionisation_energy_hse06_eV": 8.27, "electron_affinity_hse06_eV": 4.19, "gap_at_face_eV": 2.27, "filled_surface_states_above_valence_top_eV": 0.5, "empty_surface_states_below_conduction_bottom_eV": 0.11, "tensile_surface_stress_averaged_over_directions_N_per_m": 0.3, "outer_atoms_move_out_from_slab_middle_A": {"O": 0.0}, "moment_within_spheres_of_topmost_atoms_μB": {"Cr": 2.37}, "their_moment_within_spheres_in_the_crystal_μB": {"Cr": 2.41}}, "structure": {"cell": {"a": 4.828, "b": 5.802, "c": 10.993, "beta": 100.65}, "sites": [["Cr", "2e", 0.0476, 0.25, 0.3037], ["Sb", "2e", 0.4941, 0.25, 0.7704], ["P", "2e", 0.5609, 0.25, 0.126], ["P", "2e", 0.8854, 0.25, 0.5706], ["O", "2e", 0.2082, 0.25, 0.6126], ["O", "2e", 0.2805, 0.25, 0.1702], ["O", "2e", 0.5434, 0.25, 0.9904], ["O", "2e", 0.8181, 0.25, 0.4305], ["O", "4f", 0.2469, 0.5461, 0.8062], ["O", "4f", 0.244, 0.537, 0.3744]], "relaxed_in": "r²SCAN+U (U = 1 eV on Cr)", "starting_structure": "a calculated one from the Materials Project", "slab": {"atoms": 144, "thickness_A": 17.4, "surface_cell": {"a": 9.66, "b": 11.16, "gamma": 104.5}}}, "ground_state": {"method": "r²SCAN+U", "program": "dft", "energy_above_hull_meV_per_atom": 83, "magnetic_order": "antiferromagnetic"}, "run_times": {"this_property": ["The learned potential PET-OMat, first guess at the structure, which DFT may not use (48 atoms): 15 s on 4 vCPUs (AMD EPYC).", "The learned potential PET-OMat, screening and relaxations of candidate slabs, 4 runs: from 3.0 min (at most 96 atoms, 1 face) to 13 min (at most 200 atoms, 8 faces) on 16 vCPUs (Intel Xeon), summing to 24 min.", "r²SCAN+U relaxation in a fixed cell, 6 runs (spin-polarised, cell with vacuum): from 29 s (48 atoms, 6 k-points, 7 steps) to 5.4 min (144 atoms, 4 k-points, 9 steps) on 16 vCPUs, summing to 12 min.", "r²SCAN+U single point, 12 runs (spin-polarised): from 14 s (48 atoms, 36 k-points) to 1.8 min (144 atoms, 6 k-points, cell with vacuum) on 16 vCPUs, summing to 9.1 min.", "r²SCAN+U single point with band energies, 4 runs (spin-polarised): from 10 s (48 atoms, 12 k-points, bands at 1 k-point) to 3.2 min (144 atoms, 8 k-points, bands at 18 k-points, cell with vacuum) on 16 vCPUs, summing to 7.5 min.", "HSE06 single point with band energies (48 atoms, 12 k-points, bands at 2 k-points, spin-polarised): 88 s on 32 vCPUs (Intel Xeon).", "HSE06 single point, 3 runs (spin-polarised, cell with vacuum): from 2.4 min (48 atoms, 6 k-points) to 8.2 min (96 atoms, 6 k-points) on 16 vCPUs (AMD EPYC), summing to 16 min.", "Together these used 19 vCPU-hours.", "These runs were for 3 cuts of its faces together."]}}